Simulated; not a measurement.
{"material": "amorphous Zn₆₀In₃₀W₁₀ oxide", "nominal_atomic_percent": {"In": 12.77, "O": 57.45, "W": 4.26, "Zn": 25.53}, "how_its_cells_were_made": "The learned potential PET-MAD-S 1.6 cooled 6 melts of about 99 atoms (starting temperature 3000 to 3500 K) at 66 to 76 K/ps, with its pressure corrected to DFT's, to 45% of their starting temperature, and then to 300 K in a few ps. VASP, in r²SCAN+rVV10 without spin, then relaxed each glass's atoms and volume at 0 K. Springs kept the hot anions from pairing. So fast a quench leaves more disorder than a real glass has, and the composition may really crystallise or unmix.", "cells": 6, "density": {"method": "The volume that VASP's r²SCAN+rVV10 gave after the learned potential's quench.", "known_error": "It was 4% from the measured density (root mean square) in 45 oxide glasses and dense films.", "g_per_cm3": 6.35}, "thermal_conductivity": {"method": "Calculated by the harmonic theory of Allen and Feldman, in r²SCAN+rVV10 without spin, by our plane-wave PAW DFT code. That relaxed each cell's atoms again at its volume, to 0.003 eV/Å, and found its force constants by perturbation theory, at 500 eV and Γ. They were interpolated to 4×4×4 wavevectors, with the long-ranged forces of the Born charges. A mode's diffusivity sums its couplings to the others by the heat flux, and we gave that sum's delta function a Gaussian's standard deviation of 0.92 to 0.98 meV, which is four spacings of the lower half of the modes. The modes have Bose–Einstein statistics, and the structure is frozen at every temperature. Anharmonicity, the long free paths of sound waves, any electrons' heat and a film's interfaces are left out.", "known_error": "It usually reads low, and it failed its check on films. For about 55 bulk oxide glasses at room temperature, it gave a median 0.8 of the measured value, and 0.65 to 1.1 for eight in ten. About a quarter of those were measured as diffusivities, which we multiplied by our own heat capacities. For 19 oxide and nitride films the median was 0.8 too, but that range was 0.5 to 1.6, and it predicted the changes between one laboratory's films no better than assuming none. In–Zn and In–Ga–Zn oxides read 0.45 to 0.75, and no oxide of Hf or Zr could be checked. Other temperatures are nearly unchecked, and the cold values can be much lower still, as Si₃N₄'s was at 100 K.", "numerical_tests": "In tests on three to fourteen oxide cells each, other k-points, a higher cutoff or HSE06 moved the value at 300 K by under 2%. Twice the atoms moved Al₂O₃'s by 2%, and SiO₂'s by −1 ± 8%. VASP's force constants, with our own sum, agreed within 3% in two cells.", "cautions": ["Some of these results are doubtful; see the notes after them."], "at_300_k_w_per_m_k": 0.717, "its_standard_error_over_the_cells": 0.01, "by_cell_at_300_k_w_per_m_k": {"1": 0.684, "2": 0.764, "3": 0.716, "4": 0.708, "5": 0.739, "6": 0.69}, "thermal_diffusivity_at_300_k_mm2_per_s": 0.276, "by_temperature_w_per_m_k": {"100 K": 0.428, "150 K": 0.546, "200 K": 0.626, "250 K": 0.68, "300 K": 0.717, "400 K": 0.761, "500 K": 0.785, "600 K": 0.799}, "notes_on_the_results": {"cautions": ["In cell 4, the Bragg reflections are near or over our limit for a glass, so there may be some crystalline order."]}}, "minimum_thermal_conductivity": {"method": "Cahill and Pohl's formula, for comparison, with the speeds of sound from Voigt's averages of VASP's r²SCAN+rVV10 elastic constants. For those a learned potential proposed how the ions follow a strain.", "known_error": "For about 75 oxides and nitrides, the value at 300 K was a median 1.0 times the measured one, and 0.7 to 1.6 for eight in ten. Such cells' Young's moduli average about a fifth under the measured ones, so the speeds are probably a tenth low.", "longitudinal_and_transverse_speeds_km_per_s": [4.74, 2.34], "at_300_k_w_per_m_k": 0.87, "at_high_temperature_w_per_m_k": 0.96}, "thermodynamics": {"method": "Our harmonic sums over the same r²SCAN+rVV10 modes of our DFT code, at constant volume.", "known_error": "They weren't checked against measurements. They leave out anharmonicity, expansion, the glass transition and the configurational entropy.", "heat_capacity_j_per_g_k": {"100 K": 0.195, "150 K": 0.275, "200 K": 0.334, "250 K": 0.377, "300 K": 0.408, "400 K": 0.447, "500 K": 0.469, "600 K": 0.482}, "vibrational_entropy_at_300_k_j_per_k_and_mole_of_atoms": 23.1, "zero_point_energy_mev_per_atom": 60.7}, "vibrations": {"method": "Our sums over the same harmonic r²SCAN+rVV10 modes and Allen–Feldman diffusivities of our DFT code, with the cells pooled. A participation ratio is 1 where all atoms share a mode's energy equally.", "known_error": "They weren't checked against measurements. In four cells of various glasses, VASP's wavenumbers agreed within about 5 cm⁻¹ (root mean square). So small a cell describes the lowest band poorly, and overstates a localised mode's participation ratio.", "columns": ["per cent of the modes", "their mean diffusivity in mm²/s", "per cent of the conductivity at 300 K", "their mean participation ratio at Γ", "per cent of the infrared intensity at Γ, by the Born charges of every cell"], "by_wavenumber_per_cm": {"0 to 50": [2.4, 0.685, 7.4, 0.21, 0.3], "50 to 100": [11.3, 0.397, 20.2, 0.3, 1.4], "100 to 150": [13.1, 0.35, 20.3, 0.34, 2.4], "150 to 200": [9.8, 0.326, 13.8, 0.38, 4.2], "200 to 250": [8.5, 0.245, 8.7, 0.36, 4.9], "250 to 300": [6.7, 0.161, 4.3, 0.31, 7.6], "300 to 350": [6.2, 0.184, 4.3, 0.25, 11.0], "350 to 400": [6.2, 0.198, 4.3, 0.25, 12.0], "400 to 450": [6.4, 0.217, 4.5, 0.24, 13.6], "450 to 500": [6.2, 0.201, 3.7, 0.22, 10.8], "500 to 550": [5.9, 0.201, 3.3, 0.21, 7.7], "550 to 600": [5.5, 0.178, 2.5, 0.17, 5.4], "600 to 650": [4.4, 0.143, 1.5, 0.14, 4.3], "650 to 700": [2.7, 0.12, 0.7, 0.08, 3.9], "700 to 750": [1.3, 0.084, 0.2, 0.05, 2.5], "750 to 800": [0.9, 0.14, 0.2, 0.06, 3.3], "800 to 850": [0.8, 0.063, 0.1, 0.05, 2.1], "850 to 900": [0.9, 0.026, 0.0, 0.04, 1.6], "900 to 950": [0.6, 0.024, 0.0, 0.03, 1.1], "950 to 1000": [0.2, 0.004, 0.0, 0.03, 0.1]}}, "dielectric_response": {"method": "Perturbation theory in r²SCAN+rVV10 by our DFT code, on a shifted 2×2×2 mesh, with the ions' part from the harmonic modes at Γ. One soft mode can dominate that part in a cell, so these are medians over every cell.", "known_error": "These weren't themselves checked against measurements. In 356 oxide cells both constants were a median 2% above those of a method in VASP, whose static constant erred by about 25% against measured oxides. That one was 1.6 to 1.8 times too high for five of nine films with much La or Zr, and only 0.4 to 0.6 of the four highest measured constants, those of Nb₂O₅, SrTa₂O₆, LaLuO₃ and a bismuth borate.", "electronic_dielectric_constant": 4.35, "static_dielectric_constant": 15.9, "mean_born_charges_e": {"In": 3.27, "O": -2.11, "W": 5.84, "Zn": 2.16}}, "run_times": ["r²SCAN+rVV10 relaxation, perturbation theory with a field and Allen–Feldman sums in our DFT code, 6 runs (96 to 103 atoms): 524 to 777 s each on 16 vCPUs (AMD EPYC)."]}